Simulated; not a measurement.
{"formula": "TlAg2ReBr8", "space_group": "P2/m", "property": "effective masses", "method": {"name": "r²SCAN+rVV10 without spin–orbit coupling or phonons, as the bare bands' conductivity masses, averaged over each edge's carriers at 300 K", "program": "The DFT code and BoltzTraP2 26.3.1", "known_error": "We have no test on magnets, whose masses depend strongly on the functional."}, "notes": ["The layers lie in the bc plane.", "A carrier's mass is the harmonic mean over directions.", "The distance to the next band is the least at one k-point, among the states within 0.1 eV of the edge.", "Spin–orbit coupling on its heavy atoms can change the masses markedly.", "The moments are held in their order, which a real crystal may have lost at 300 K. Another order, even of nearly the same energy, can halve or double a heavy mass.", "Values are capped at 50 mₑ. A heavier mass is only rough, and the interpolation's noise can make it far too light.", "The remaining notes are on the crystal's structure and ground state.", "Without a U, the gap in r²SCAN+rVV10 of a compound with moments on an open d shell can be several times too narrow.", "The magnetic orders were compared without spin–orbit coupling, which is strong on Re, and can change which is lowest.", "r²SCAN+rVV10 can choose the wrong magnetic order, or give one to a crystal that really has none."], "caution": "Some of these results are doubtful; see the notes after them.", "values": {"electron_mass_mₑ": 0.71, "electron_masses_by_direction_mₑ": {"along [10−1]": 0.32, "along b": 0.92, "at 7° from [101]": 25}, "electron_mass_within_layers_mₑ": 0.68, "electron_density_of_states_mass_mₑ": 1.6, "effective_density_of_conduction_states_at_300_K_per_cm3": 4.9e+19, "distance_to_the_next_conduction_band_of_its_spin_eV": 0.43, "hole_mass_mₑ": 0.34, "hole_masses_by_direction_mₑ": {"along b": 0.19, "along [10−1]": 0.29, "at 7° from [101]": "over 50"}, "hole_mass_within_layers_mₑ": 0.27, "hole_density_of_states_mass_mₑ": 1.4, "effective_density_of_valence_states_at_300_K_per_cm3": 4.3e+19, "distance_to_the_next_valence_band_of_its_spin_eV": 0.27}, "structure": {"cell": {"a": 6.01, "b": 8.36, "c": 6.808, "beta": 95.18}, "sites": [["Tl", "1a", 0, 0, 0], ["Ag", "2k", 0, 0.2287, 0.5], ["Re", "1b", 0, 0.5, 0], ["Br", "2m", 0.2859, 0, 0.6718], ["Br", "2n", 0.224, 0.5, 0.7065], ["Br", "4o", 0.2523, 0.2894, 0.16]], "relaxed_in": "r²SCAN+rVV10", "starting_structure": "a calculated one from the Alexandria database"}, "ground_state": {"method": "r²SCAN+rVV10", "program": "dft", "energy_above_hull_meV_per_atom": 38, "magnetic_order": "antiferromagnetic"}, "notes_on_the_results": {"notes": ["Holes: 0.19 mₑ along b, 0.29 along [10−1] and 100 at 7° from [101], with a harmonic mean of 0.34. Within the layers the mass runs from 0.19 mₑ along b to 0.47 along c, with a harmonic mean of 0.27. Their density-of-states mass, with all bands and valleys, is 1.43 mₑ. At the edge's own wavevector, the next band of its spin lies 0.41 eV lower. Among the states within 0.1 eV of the edge, that vertical distance falls to about 0.27 eV.", "The gap of these bands, 0.15 eV, is well under HSE06's, 0.58, so a light band's mass is probably too light.", "The magnetic cell is twice as large as the crystal's primitive cell. That folds the bands, so the next band can be the same one, brought from another wavevector.", "The remaining notes are on the crystal's structure and ground state.", "The crystal's relaxation began in space group P-1 with 12 atoms in the primitive cell, and ended within 0.03 Å of the higher symmetry of space group P2/m."]}, "run_times": {"this_property": ["r²SCAN+rVV10 single point with band energies, 7 runs (24 atoms, 126 k-points, spin-polarised): from 57 s (bands at 1 k-point) to 5.0 min (bands at 320 k-points) on 16 vCPUs, summing to 15 min.", "BoltzTraP2, band interpolation and Boltzmann transport (24 atoms, 10 bands, 781 irreducible k-points): 35 s on 4 vCPUs (AMD EPYC).", "Together these used 4.0 vCPU-hours."]}}